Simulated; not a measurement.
{"material": "Sc₃Si₅ on 4H-SiC(0001)", "family": "contacts to silicon carbide", "design": {"semiconductor": "4H-SiC", "face": "(0001)", "contact": "Sc3Si5"}, "name": "Sc₃Si₅ on 4H-SiC(0001)", "semiconductor": "4H-SiC", "semiconductor_face": "(0001)", "contact": "Sc3Si5", "contact_structure": "AlB₂ type with ordered vacancies", "contact_space_group": "P-62m", "spin": "none, so any magnetic order is left out", "terminating_element": null, "segregated_element": null, "method": "Periodic cells of alternating semiconductor and contact, each with two interfaces and its own orientation of the contact, which takes the strain. The learned potential PET-MAD chose each cell's endings and arrangement. Our DFT code then relaxed all but the semiconductor's middle in r²SCAN (PAW, 480 eV). A barrier joins r²SCAN's Fermi level to the bulk's HSE06 band edges through the electrostatic potential in that middle, with spin–orbit coupling in the valence edge. It is the named face's, and the interface energy is the mean of that face's and the opposite one's. The interface energy is against the bulk semiconductor and the strained contact, whose strain energy is the learned potential's, at the chemical potentials given, which are in the middle of any range that is left free, and against the pure element for any added atoms. That with no reservoir has each cell at the potentials that favour it least, of those that the two crystals allow. A relaxation has settled once its forces are under 0.12 eV/Å and the next step promises under 0.03 eV, or once they are under 0.35 eV/Å and two steps have gained under 0.03 eV.", "check_against_measurements": {"summary": "This method failed its comparison with measurements on such contacts. Against 8 published barriers of cleanly laid or reacted contacts on bare 6H-SiC, it was 0.39 eV off (root mean square), and 0.18 eV too high on average. Seven more, on oxygen-covered 3C-SiC, were 0.71 eV too low. Over all 15, the difference between two contacts was 0.51 eV off, which is worse than the 0.41 eV of predicting none, and had the right sign in only 12 of 23 pairs that differ by 0.2 eV or more. Most compounds, and interface energies, are unchecked. The calculated gaps are 0.11 to 0.14 eV under the measured ones in Hara's thesis (Kyoto University). So these values are this method's, and aren't known to be a real contact's.", "properties": {}}, "notes": ["with one cell, the barrier is that of the arrangement found, and another search could give a different one", "on this polar face the barrier is rough, as the potential's slope in the semiconductor's middle is followed in a straight line to the face", "every interface is clean and at 0 K; the search lets the outer 3 to 4 Å of each crystal mix, which for a reactive metal can take up most or all of the contact, as that may be only 11 Å thick", "the search is short and can miss the lowest arrangement, and the barriers have no image lowering or band bending", "the k-mesh is shifted to leave out the zone's centre, so states at a band's very edge aren't sampled; a negative barrier means that the Fermi level lies in the band, and its size is rough", "VASP supplied the band edges' small steps from the k-mesh to the true extrema, and the spin–orbit shift", "the search could add or remove outer atoms, so the element that meets the contact needn't be the one that usually ends this face"], "electron_barrier_eV": 1.3, "hole_barrier_eV": 1.84, "hse06_band_gap_eV": 3.14, "interface_energy_J_per_m2": 1.32, "interface_energy_with_no_reservoir_J_per_m2": 1.41, "values_are": "means over the cells", "cells_without_a_result": 0, "barrier_standard_error_eV": 0.27, "barrier_standard_error_is": "from the 0.27 eV by which such a contact's cells usually scatter", "chemical_potentials_against_the_elements_eV": {"Si": -0.36, "C": -0.36, "Sc": -1.12}, "cells": [{"contact_face": "(0001)", "contact_strains_percent": [-2.4, -2.4], "area_angstrom2": 32.8, "formula": "C36Sc12Si55", "electron_barrier_eV": 1.3, "hole_barrier_eV": 1.84, "interface_energy_J_per_m2": 1.32, "rough_electron_barrier_at_the_opposite_face_eV": 1.78, "k_mesh": [6, 6, 1], "largest_force_eV_per_angstrom": 0.101, "relaxation_settled": true, "thickest_mixed_layer_angstrom": 0.0, "contact_atoms": 31, "contact_atoms_over_3.6_angstrom_from_the_semiconductors": 24, "structure_from_the_learned_potential": {"lattice_angstrom": [[6.152, 0.0, 0.0], [-3.076, 5.327, 0.0], [-1.529, -0.888, 38.716]], "species": ["Si", "Si", "Si", "Si", "Si", "Sc", "Sc", "Sc", "C", "C", "C", "C", "Si", "Si", "Si", "Si", "C", "C", "C", "C", "Si", "Si", "Si", "Si", "C", "C", "C", "C", "Si", "Si", "Si", "Si", "C", "C", "C", "C", "Si", "Si", "Si", "Si", "C", "C", "C", "C", "Si", "Si", "Si", "Si", "C", "C", "C", "C", "Si", "Si", "Si", "Si", "C", "C", "C", "C", "Si", "Si", "Si", "Si", "C", "C", "C", "C", "Si", "Si", "Si", "Si", "C", "C", "C", "C", "Si", "Si", "Si", "Si", "Si", "Si", "Si", "Si", "Sc", "Sc", "Sc", "Si", "Si", "Si", "Si", "Si", "Sc", "Sc", "Sc", "Si", "Si", "Si", "Si", "Si", "Sc", "Sc", "Sc"], "cartesian_positions_angstrom": [[0.005, -0.004, -14.249], [3.076, 1.776, -14.198], [0.735, 2.258, -14.09], [-1.481, 3.561, -14.089], [0.756, 4.834, -14.089], [4.877, 1.346, -12.186], [1.8, 0.439, -12.179], [2.556, 3.551, -12.178], [-0.002, -0.001, -10.515], [1.553, 2.64, -10.393], [4.584, 2.658, -10.393], [3.084, 0.024, -10.391], [1.507, 4.442, -9.778], [-1.53, 4.41, -9.778], [0.016, 1.796, -9.779], [3.074, 1.774, -9.721], [1.545, 4.438, -7.886], [-1.543, 4.444, -7.886], [-0.005, 1.767, -7.886], [3.075, 1.774, -7.842], [-0.001, 3.55, -7.253], [1.536, 0.886, -7.238], [3.076, 3.551, -7.238], [4.614, 0.884, -7.238], [0.0, 3.551, -5.357], [1.535, 0.886, -5.347], [3.076, 3.553, -5.347], [4.616, 0.885, -5.347], [1.538, 4.438, -4.723], [3.076, 1.775, -4.725], [-1.538, 4.439, -4.723], [-0.001, 1.775, -4.723], [1.538, 4.44, -2.836], [3.076, 1.776, -2.836], [-1.538, 4.44, -2.836], [0.0, 1.776, -2.836], [0.0, 0.0, -2.205], [-1.538, 2.664, -2.205], [3.076, 0.0, -2.205], [1.538, 2.664, -2.205], [0.0, 0.0, -0.312], [-1.538, 2.664, -0.312], [3.076, 0.0, -0.312], [1.538, 2.664, -0.312], [1.538, 4.44, 0.312], [3.076, 1.776, 0.312], [-1.538, 4.44, 0.312], [0.0, 1.776, 0.312], [1.538, 4.44, 2.199], [3.076, 1.776, 2.199], [-1.538, 4.44, 2.199], [0.0, 1.776, 2.199], [0.0, 3.552, 2.83], [1.538, 0.888, 2.83], [3.076, 3.552, 2.83], [4.614, 0.888, 2.83], [0.002, 3.551, 4.728], [1.538, 0.889, 4.724], [3.077, 3.555, 4.729], [4.611, 0.888, 4.729], [1.538, 4.44, 5.354], [3.073, 1.78, 5.347], [-1.533, 4.442, 5.346], [-0.0, 1.772, 5.346], [-1.523, 4.444, 7.237], [-0.004, 1.764, 7.237], [3.067, 1.79, 7.238], [1.538, 4.442, 7.256], [4.614, 2.666, 7.855], [-3.06, 5.316, 7.873], [1.518, 2.659, 7.874], [3.08, 0.023, 7.874], [4.613, 2.666, 9.736], [-3.036, 5.284, 9.785], [1.477, 2.654, 9.787], [3.094, 0.062, 9.786], [1.538, 4.443, 10.356], [-1.459, 4.421, 10.411], [-0.058, 1.721, 10.412], [3.054, 1.859, 10.415], [1.543, 4.432, 12.673], [-0.984, 4.073, 12.753], [-0.583, 1.47, 12.755], [3.127, 2.438, 12.757], [0.807, 2.68, 14.726], [3.435, 4.678, 14.726], [3.467, 0.626, 14.727], [-0.773, 1.348, 16.646], [1.547, 4.435, 16.726], [3.11, 2.66, 16.647], [1.545, 0.886, 16.694], [-0.772, 3.975, 16.647], [3.532, 0.778, 18.651], [0.645, 2.66, 18.651], [-2.615, 4.547, 18.652], [-0.764, 1.334, 20.62], [1.549, 4.436, 20.609], [3.095, 2.664, 20.621], [1.547, 0.888, 20.607], [-0.761, 3.99, 20.621], [3.53, 0.777, 22.573], [0.651, 2.657, 22.574], [-2.612, 4.552, 22.574]]}, "structure_relaxed_in_r2scan": {"lattice_angstrom": [[6.152, 0.0, 0.0], [-3.076, 5.327, 0.0], [-1.534, -0.888, 38.737]], "species": ["Si", "Si", "Si", "Si", "Si", "Sc", "Sc", "Sc", "C", "C", "C", "C", "Si", "Si", "Si", "Si", "C", "C", "C", "C", "Si", "Si", "Si", "Si", "C", "C", "C", "C", "Si", "Si", "Si", "Si", "C", "C", "C", "C", "Si", "Si", "Si", "Si", "C", "C", "C", "C", "Si", "Si", "Si", "Si", "C", "C", "C", "C", "Si", "Si", "Si", "Si", "C", "C", "C", "C", "Si", "Si", "Si", "Si", "C", "C", "C", "C", "Si", "Si", "Si", "Si", "C", "C", "C", "C", "Si", "Si", "Si", "Si", "Si", "Si", "Si", "Si", "Sc", "Sc", "Sc", "Si", "Si", "Si", "Si", "Si", "Sc", "Sc", "Sc", "Si", "Si", "Si", "Si", "Si", "Sc", "Sc", "Sc"], "cartesian_positions_angstrom": [[0.005, 0.001, -14.231], [3.076, 1.777, -14.175], [0.749, 2.251, -14.137], [-1.5, 3.551, -14.138], [0.759, 4.857, -14.133], [4.901, 1.37, -12.211], [1.811, 0.412, -12.196], [2.521, 3.561, -12.201], [-0.001, -0.0, -10.507], [1.554, 2.641, -10.379], [4.587, 2.66, -10.377], [3.084, 0.023, -10.375], [1.511, 4.444, -9.78], [-1.53, 4.414, -9.779], [0.016, 1.796, -9.78], [3.076, 1.775, -9.729], [1.546, 4.44, -7.879], [-1.544, 4.444, -7.878], [-0.003, 1.767, -7.879], [3.075, 1.775, -7.838], [-0.0, 3.551, -7.258], [1.538, 0.888, -7.241], [3.076, 3.55, -7.24], [4.613, 0.887, -7.241], [-0.0, 3.551, -5.355], [1.536, 0.886, -5.343], [3.076, 3.553, -5.343], [4.616, 0.886, -5.344], [1.538, 4.439, -4.727], [3.076, 1.775, -4.728], [-1.538, 4.439, -4.727], [-0.0, 1.775, -4.727], [1.538, 4.44, -2.836], [3.076, 1.776, -2.836], [-1.538, 4.44, -2.836], [0.0, 1.776, -2.836], [0.0, 0.0, -2.205], [-1.538, 2.664, -2.205], [3.076, 0.0, -2.205], [1.538, 2.664, -2.205], [0.0, 0.0, -0.312], [-1.538, 2.664, -0.312], [3.076, 0.0, -0.312], [1.538, 2.664, -0.312], [1.538, 4.44, 0.312], [3.076, 1.776, 0.312], [-1.538, 4.44, 0.312], [0.0, 1.776, 0.312], [1.538, 4.44, 2.199], [3.076, 1.776, 2.199], [-1.538, 4.44, 2.199], [0.0, 1.776, 2.199], [0.0, 3.552, 2.83], [1.538, 0.888, 2.83], [3.076, 3.552, 2.83], [4.614, 0.888, 2.83], [0.003, 3.55, 4.726], [1.539, 0.888, 4.722], [3.078, 3.555, 4.726], [4.612, 0.888, 4.726], [1.539, 4.44, 5.353], [3.073, 1.779, 5.347], [-1.532, 4.442, 5.347], [0.001, 1.771, 5.347], [-1.522, 4.443, 7.235], [-0.004, 1.764, 7.235], [3.069, 1.788, 7.235], [1.539, 4.44, 7.249], [4.616, 2.665, 7.858], [-3.059, 5.313, 7.873], [1.52, 2.659, 7.873], [3.083, 0.022, 7.874], [4.617, 2.666, 9.735], [-3.038, 5.284, 9.778], [1.484, 2.657, 9.779], [3.099, 0.056, 9.78], [1.54, 4.441, 10.364], [-1.461, 4.424, 10.412], [-0.051, 1.722, 10.412], [3.058, 1.854, 10.415], [1.536, 4.436, 12.686], [-0.994, 4.097, 12.754], [-0.569, 1.462, 12.755], [3.12, 2.444, 12.759], [0.787, 2.674, 14.73], [3.45, 4.665, 14.73], [3.456, 0.643, 14.724], [-0.782, 1.344, 16.672], [1.542, 4.435, 16.692], [3.107, 2.662, 16.681], [1.544, 0.887, 16.653], [-0.771, 3.974, 16.681], [3.496, 0.715, 18.637], [0.705, 2.661, 18.64], [-2.65, 4.602, 18.639], [-0.772, 1.335, 20.614], [1.544, 4.434, 20.616], [3.102, 2.66, 20.615], [1.546, 0.886, 20.616], [-0.766, 3.984, 20.617], [3.496, 0.721, 22.592], [0.696, 2.659, 22.589], [-2.642, 4.596, 22.587]]}}], "notes_on_the_results": {"notes": ["the search could add or remove atoms at the chemical potentials given, as if from a reservoir, and the interface energy includes what that gained; had the two crystals been their only source, with pure elements left over, the same cells would give 1.41 J/m², or less if those elements reacted in turn"]}, "run_times": ["structure search with the learned potential PET-MAD (103 atoms): 380 s on 16 vCPUs (Intel Xeon).", "r²SCAN relaxation in our DFT code (103 atoms): 71 s on 16 vCPUs (AMD EPYC).", "r²SCAN single point in our DFT code (103 atoms): 164 s on 16 vCPUs (AMD EPYC)."]}